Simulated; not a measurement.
{"formula": "YZn", "space_group": "Pm-3m", "property": "Raman spectrum", "method": {"name": "harmonic modes at Γ, from force constants by perturbation theory in r²SCAN", "program": "The DFT code, with our own scripts for the modes and their symmetries", "known_error": "In our tests on 8 metals, half of 23 measured Raman lines were met within 2.1%, but three were 13 to 15% off."}, "notes": ["The k-points can move a metal's low modes far: in our tests a denser mesh raised one by half in one metal, and made a large imaginary one real in another."], "values": {"lines_allowed_by_symmetry": 0, "strongest_line_cm-1": null, "strongest_line_percent_of_area": null, "strongest_line_efficiency_1e-9_per_cm_per_sr": 0, "total_efficiency_1e-9_per_cm_per_sr": 0, "lines": [], "optical_modes_by_where_symmetry_allows_them": {"infrared": "T1u"}}, "structure": {"cell": {"a": 3.566}, "sites": [["Y", "1a", 0, 0, 0], ["Zn", "1b", 0.5, 0.5, 0.5]], "relaxed_in": "r²SCAN", "starting_structure": "a measured one from the Crystallography Open Database"}, "ground_state": {"method": "r²SCAN", "program": "dft", "energy_above_hull_meV_per_atom": 0, "magnetic_order": "none"}, "notes_on_the_results": {"notes": ["There is no first-order Raman line. Weaker scattering by pairs of phonons isn't calculated.", "A separate calculation of its harmonic spectrum, by frozen waves, found no imaginary mode at its own wavevectors."]}, "run_times": {"this_property": ["r²SCAN DFPT Γ-point phonons with their ground state (2 atoms, 4,394 k-points): 24 s on 16 vCPUs (AMD EPYC)."]}}